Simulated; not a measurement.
{"formula": "CsBaHgBr5", "space_group": "C2/c", "property": "orbital make-up of the electronic states", "method": {"name": "r²SCAN+rVV10, with Löwdin's projections of the states", "program": "our DFT code", "known_error": "In our tests on 61 crystals, our DFT code and VASP agreed within 0.05 eV on a centre and 1 point on a share nine times in ten, but another choice of orbitals often changes a share by 10 to 60% of itself, and typically moves a centre by 0.1 eV, or by 0.3 for an early metal's d and 0.7 for a metal's p."}, "notes": ["Our DFT code projects the states on free atoms' orbitals, made orthogonal by Löwdin's method, and our own script averages over energy, so counts and shares are approximate.", "A shell's centre is the mean energy of the middle 80% of its filled states, over all its element's atoms, and its marks are the means around their 10% and 90% points. Its count includes its share of the bonds, so a formally empty shell has one too.", "Energies are from the valence-band top, and states are counted down to −17 eV. A shell may have gaps between its marks, so its centre is a mean and needn't be a level. Weight in a distant band can pull a mark far out, and the centre too.", "The shares of the highest filled and the lowest empty state are means over any states that are degenerate with them. Those within 0.3 eV can differ, since a flatter band nearby can outweigh that state.", "The empty d shell of Ba is projected on for the shares, and not for the counts.", "The empty d shell of Cs isn't projected on, so the other atoms' shares take in part of that weight.", "The d shell of Ba is wide enough to take in part of the neighbours' states, so its weight in the filled states can be too high.", "These states are calculated without spin–orbit coupling, which would split Ba 5p, Br 4p, Cs 5p and Hg 5d.", "The remaining notes are on the crystal's structure and ground state.", "The gap of a halide in r²SCAN+rVV10 is typically 25 to 35% too narrow, by our tests.", "With spin–orbit coupling a gap in r²SCAN+rVV10 is usually too narrow, so it needn't be nearer the real one than the gap without."], "caution": "Some of these results are doubtful; see the notes after them.", "structure": {"cell": {"a": 9.903, "b": 13.64, "c": 10.738, "beta": 112.03}, "sites": [["Cs", "4e", 0, 0.3611, 0.25], ["Ba", "4a", 0, 0, 0], ["Hg", "4e", 0, 0.6829, 0.25], ["Br", "4e", 0, 0.1081, 0.25], ["Br", "8f", 0.1274, 0.2154, 0.617], ["Br", "8f", 0.171, 0.4268, 0.9553]], "relaxed_in": "r²SCAN+rVV10", "starting_structure": "a calculated one from the Alexandria database"}, "values": {"filled_shells": {"Cs 5p": {"electrons_per_atom": 6.0, "centre_eV": -6.33, "lower_mark_eV": -6.4, "upper_mark_eV": -6.2}, "Ba 5p": {"electrons_per_atom": 6.0, "centre_eV": -11.0, "lower_mark_eV": -11.6, "upper_mark_eV": -10.6}, "Hg 5d": {"electrons_per_atom": 10.0, "centre_eV": -5.23, "lower_mark_eV": -5.4, "upper_mark_eV": -3.9}, "Br 4p": {"electrons_per_atom": 5.7, "centre_eV": -0.83, "lower_mark_eV": -2.4, "upper_mark_eV": -0.2}}, "shares_within_0.3_eV_of_the_valence_band_top_percent": {"Br 4p": 94, "Hg 5d": 3, "Ba 5d": 1, "the rest": 2}, "shares_within_0.3_eV_of_the_conduction_band_bottom_percent": {"Br 4p": 30, "Ba 5d": 5, "the rest": 65}, "shares_of_the_highest_filled_state_percent": {"Br 4p": 96, "Hg 5d": 2, "the rest": 2}, "shares_of_the_lowest_empty_state_percent": {"Br 4p": 25, "Ba 5d": 6, "the rest": 69}}, "ground_state": {"method": "r²SCAN+rVV10", "program": "our DFT code", "energy_above_hull_meV_per_atom": 105, "magnetic_order": "none"}, "notes_on_the_results": {"notes": ["The highest energy at which Cs 5p holds most of the states is −6.28 eV, and the next band begins 0.85 eV above that. The highest energy at which Ba 5p holds most of the states is −10.48 eV, and the next band begins 4.05 eV above that.", "The rest of the states lies in shells that aren't named, such as most elements' outer s, or in no orbital, as between the atoms. At the conduction-band bottom it is so large that the named shells are a poor description. Most metals' empty p shells aren't projected on, so their neighbours' counts and shares take in part of that weight."]}, "run_times": {"this_property": ["Our DFT code, r²SCAN+rVV10 single point with density of states, 2 runs (16 atoms, 48 k-points, 384-point k-mesh for the density of states): 32 to 85 s each on 16 vCPUs.", "Of these, the runs added for the analysis of the shells (methods run: r²SCAN+rVV10) used 8.5 vCPU-minutes.", "Of these, the runs added for the analysis of the band edges (methods run: r²SCAN+rVV10) used 23 vCPU-minutes.", "A calculation may also rest on runs that weren't added for it."]}}